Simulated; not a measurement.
{"formula": "Cd2TiO4", "space_group": "Fd-3m", "property": "relaxed structure and formation energy", "method": {"name": "r²SCAN", "program": "dft", "known_error": "On oxides and halides in our tests, it missed measured formation enthalpies by 0.07 eV per atom and volumes by 1% on average. Its competing phases and elements may have used any of our builds. Put on one zero, their energies agreed within 0.13 meV per atom in nine of ten, but about one magnetic run in fifty ended in another state."}, "notes": ["A learned potential took the relaxation's first steps, and DFT finished it. No distortion of lower symmetry was looked for, except any that an order of spins or orbitals brings, so the crystal may be unstable against one.", "The hull is built from a list of measured and predicted phases of these elements, in the same method. Most of those were relaxed by a learned potential and then loosely by DFT, which in a few left the potential's cell as it was.", "In our tests the cohesive energies of 22 transition metals missed by 0.4 eV per atom on average, and a compound carries its elements' errors in proportion.", "The formation energy is relative to hcp Cd, ω-Ti (lower in r²SCAN than its usual form) and O₂ molecules.", "Our list of phases has no other structure of this formula, so none was compared.", "The gap in r²SCAN is typically 20 to 30% too narrow, by our tests."], "structure": {"origin_choice": 2, "cell": {"a": 8.991}, "sites": [["Cd", "16c", 0, 0, 0], ["Ti", "8b", 0.375, 0.375, 0.375], ["O", "32e", 0.2567, 0.2567, 0.2567]], "relaxed_in": "r²SCAN", "before_relaxation": {"source": "a calculated one, made by putting other elements into a structure from the Materials Project or the Crystallography Open Database and relaxing it with the learned potential PET-OMat", "space_group": "Fd-3m", "origin_choice": 2, "cell": {"a": 9.112}, "sites": [["Cd", "16c", 0, 0, 0], ["Ti", "8b", 0.375, 0.375, 0.375], ["O", "32e", 0.2573, 0.2573, 0.2573]]}}, "values": {"formation_energy_eV_per_atom": -2.129, "energy_above_hull_meV_per_atom": 49, "cohesive_energy_eV_per_atom": 4.73, "band_gap_eV": 2.94, "gap_is_direct": true, "least_direct_gap_eV": 2.94, "density_g_per_cm3": 6.15, "volume_Å3_per_atom": 12.98, "magnetic_order": "none", "dimensions_of_bonding": 3, "is_polar": false, "nearest_neighbours_Å": {"Ti–O": 1.84, "Cd–O": 2.31}, "neighbours": {"Cd": "6 O at 2.31 Å [CdO₆ octahedron]", "Ti": "4 O at 1.84 Å [TiO₄ tetrahedron]", "O": "1 Ti at 1.84 Å and 3 Cd at 2.31 Å"}, "shortest_distances_of_other_pairs_Å": {"Cd–Cd": 3.18, "Cd–Ti": 3.73, "Ti–Ti": 3.89}, "lowest_mixture_of_other_formulas": [{"formula": "CdTiO3", "space_group": "R-3", "share_of_atoms": 0.714, "formation_energy_eV_per_atom": -2.547, "structure_is_from": "the Materials Project"}, {"formula": "CdO", "space_group": "Fm-3m", "share_of_atoms": 0.286, "formation_energy_eV_per_atom": -1.257, "structure_is_from": "the Materials Project"}], "energy_above_that_mixture_meV_per_atom": 49}, "notes_on_the_results": {"notes": ["Through its 6 O, Cd shares edges with 6 Cd, and corners with 6 Ti. Through its 4 O, Ti shares corners with 12 Cd.", "No moments survive from a start with parallel spins.", "The band gap is direct, at Γ."]}, "run_times": {"relaxation_and_ground_state": ["The learned potential PET-MAD, first guess at the structure, which DFT may not use (14 atoms): 11 s on 4 vCPUs (AMD EPYC).", "r²SCAN single point, 2 runs (14 atoms): 8 s (4×4×4 k-mesh, spin-polarised) and 8 s (6×6×6 k-mesh) on 4 vCPUs (Intel Xeon 6975P-C).", "r²SCAN relaxation (14 atoms, 4×4×4 k-mesh, 4 steps): 11 s on 4 vCPUs (Intel Xeon Platinum 8259CL).", "r²SCAN single point with band energies, 2 runs (14 atoms, 4×4×4 k-mesh): 5 s (bands at 2 k-points) and 16 s (bands at 32 k-points) on 4 vCPUs (Intel Xeon).", "Together these used 3.9 vCPU-minutes."]}}